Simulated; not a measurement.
{"formula": "C3H3MnNaO6", "space_group": "P2_13", "property": "piezoelectric response", "method": {"name": "r²SCAN+U+rVV10 (U = 1.7 eV on Mn), from the Berry phases and stresses of strained cells, the Born charges and the vibrations at Γ, at 0 K, with those charges from Berry phases, and with the electronic permittivity in HSE06, in its magnetic order and averaged over that order's domains", "program": "dft", "known_error": "In our tests of r²SCAN on three crystals like wurtzite, d₃₃ was 2 to 20% from the measured one, and a soft crystal's coefficients, or those whose electrons' and atoms' parts largely cancel, can be much further off; none of those tests was on a magnet."}, "notes": ["Perturbation theory here doesn't take r²SCAN with spin, so the electronic permittivity, on which k² and g rest in part, is HSE06's. In our tests HSE06's electronic permittivity was 5% below the measured one in MnO, and 7 to 25% below PBEsol+U's in four oxides. The H nuclei's zero-point motion is left out, and can change the response greatly where a hydrogen bond is short or a group of atoms turns easily.", "The coefficients are the independent ones of one structural domain, in Voigt's notation, with x along a and y in the plane of a and b. e is for a held strain, and d for a free crystal. Both change sign in the inverted crystal.", "The remaining notes are on the crystal's structure and ground state.", "In our tests on oxides of divalent Mn or Ni, the gap in r²SCAN with a U was mostly too narrow, by up to 1.8 eV.", "r²SCAN+U+rVV10 can choose the wrong magnetic order, or give one to a crystal that really has none."], "caution": "Some of these results are doubtful; see the notes after them.", "structure": {"cell": {"a": 9.063}, "sites": [["Na", "4a", 0.0603, 0.0603, 0.0603], ["Mn", "4a", 0.6236, 0.6236, 0.6236], ["H", "12b", -0.0031, 0.9346, 0.7125], ["C", "12b", 0.0203, 0.2096, 0.3896], ["O", "12b", 0.0403, 0.0947, 0.3155], ["O", "12b", 0.0472, 0.8228, 0.1535]], "relaxed_in": "r²SCAN+U+rVV10 (U = 1.7 eV on Mn)", "starting_structure": "a measured one from the Crystallography Open Database"}, "values": {"largest_longitudinal_e_C_per_m2": 0.1, "largest_longitudinal_d_pC_per_N": 6.2, "largest_shear_d_pC_per_N": 10.8, "size_of_hydrostatic_d_pC_per_N": 0.0, "largest_longitudinal_g_mV_m_per_N": 168, "largest_thickness_coupling_k2_percent": 1.1, "largest_shear_thickness_coupling_k2_percent": 2.6, "largest_clamped_film_e31f_C_per_m2": 0.11, "largest_harvesting_figure_GPa": 0.36, "e_C_per_m2": {"e14": 0.09}, "d_pC_per_N": {"d14": 10.8}, "elastic_constants_GPa": {"C11": 36.5, "C12": 5.8, "C44": 8.4}}, "ground_state": {"method": "r²SCAN+U+rVV10", "program": "dft", "energy_above_hull_meV_per_atom": 138, "magnetic_order": "antiferromagnetic", "kind_of_order_is_decided_in_this_method": false}, "notes_on_the_results": {"notes": ["The longitudinal e is largest in size along [111], at +0.11 C/m². Of that, −0.06 comes from the electrons with the atoms held, and +0.17 from the atoms' shifts.", "A plate's most nearly longitudinal thickness vibration has a coupling k² of up to 1.1%, with the plate's normal along [111]. Along it, the static permittivity with the cell held is 4.1, and the stiffness against stretching is 27 GPa. A shear thickness vibration's k² is up to 2.6%, with the normal along (x, y, z) = (0.71, 0.00, 0.71). Its motion is along (x, y, z) = (0.00, 1.00, 0.00), with an e of 0.09 C/m² in size and a stiffness at zero field of 8.4 GPa. The static permittivity along that normal is 4.1.", "In a film that its substrate holds in the plane, the transverse coefficient e₃₁,f, which is the charge on its faces for a stretch in the plane, is up to 0.11 C/m² in size, with the film's normal along (x, y, z) = (0.39, 0.39, 0.84). With that normal, e₃₁,f is −0.11 C/m² for a stretch along (x, y, z) = (0.71, −0.71, 0.00), against −0.02 for one across that. Of the −0.11, +0.06 comes from the electrons with the atoms held, and −0.17 from the atoms' shifts. The harvesting figure e₃₁,f²/ε is up to 0.36 GPa, with the normal along (x, y, z) = (0.39, 0.39, 0.84), where the film's relative permittivity is 4.1.", "In size, the largest longitudinal d is 6.2 pC/N, along [111]. The largest voltage coefficient g of a plate with electrodes on its faces, which is d over the free crystal's permittivity, both along its normal, is 168 mV m/N, along [111]. The largest shear coefficient of any cut is 10.8 pC/N in size, with the field along [001], and the shear in the plane normal to the field. The crystal isn't polar, so an equal pressure on all sides gives no polarisation.", "The lowest vibration at Γ, at 42 cm⁻¹, is too near zero to tell whether the crystal would distort.", "For comparison, the crystal was relaxed again and calculated wholly in PBEsol, with a U of 3.9 eV on Mn, without dispersion forces. Its volume there is 5.0% larger. Its gap on the k-mesh is then 3.94 eV. That gives a largest longitudinal e of 0.11 C/m² and d of 7.1 pC/N. That relaxation, and any run in PBEsol with phonons or Berry phases, count in this record's times, but not in its values.", "The remaining notes are on the crystal's structure and ground state.", "Its volume ends 7% smaller than in the measured structure from which it began.", "The magnetic order is undecided, since the lowest states are too close to rank with confidence.", "The gap depends on the order: in r²SCAN+U+rVV10 and on the same k-points, another state, with a net moment of 5.0 μB per formula unit, has a gap that is 0.09 eV narrower."]}, "run_times": {"this_property": ["r²SCAN+U+rVV10 finite-difference Γ-point phonons with their ground state (56 atoms, 3×3×3 k-mesh, spin-polarised): 2.5 h on 16 vCPUs (Intel Xeon).", "r²SCAN+U+rVV10 single point with Berry-phase polarisation, 92 runs (56 atoms, 3×3×3 k-mesh, spin-polarised): 20 s to 2.1 min each on 16 vCPUs, summing to 75 min.", "HSE06 single point (56 atoms, 4 k-points, spin-polarised): 79 s on 16 vCPUs (Intel Xeon).", "HSE06 DFPT permittivity and Born charges with their ground state (56 atoms, 4 k-points, further k-points of its own for the field's response, spin-polarised): 28 min on 32 vCPUs (Intel Xeon).", "PBEsol+U single point, 2 runs (56 atoms, spin-polarised): 19 s (3×3×3 k-mesh) and 62 s (54 k-points) on 16 vCPUs.", "PBEsol+U relaxation (56 atoms, 3×3×3 k-mesh, spin-polarised, 9 steps): 51 s on 16 vCPUs (AMD EPYC).", "PBEsol+U single point with band energies, 2 runs (56 atoms, 54 k-points, spin-polarised): 91 s (bands at 45 k-points) and 3.8 min (bands at 58 k-points) on 16 vCPUs.", "PBEsol+U DFPT Γ-point phonons, permittivity and Born charges with their ground state (56 atoms, 3×3×3 k-mesh, further k-points of its own for the field's response, spin-polarised): 16 min on 16 vCPUs (AMD EPYC).", "PBEsol+U single point with Berry-phase polarisation, 7 runs (56 atoms, 3×3×3 k-mesh, spin-polarised): 21 to 67 s each on 16 vCPUs, summing to 4.4 min.", "Together these used 83 vCPU-hours."]}}